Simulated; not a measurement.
{"formula": "NaBaP", "space_group": "P-62m", "property": "refractive index and optical absorption", "method": {"name": "r²SCAN+rVV10 by independent particles, moved to HSE06's gap, without excitons, local fields, phonons or spin–orbit coupling", "program": "dft", "known_error": "In our tests on 54 crystals with direct gaps over 1.2 eV, it missed the refractive index measured below the gap by 3% on average, while Abbe numbers were about a quarter too high, and absorption near the edge was often only half the measured."}, "notes": ["The onsets share the error of HSE06's gap. In our tests on 150 semiconductors to which it gave 1 to 4 eV, HSE06 missed the measured gap by 0.3 eV on average, and was up to about 1 eV too narrow in ionic ones.", "The remaining notes are on the crystal's structure and ground state.", "The gap in r²SCAN+rVV10 is typically 20 to 30% too narrow, by our tests."], "caution": "Some of these results are doubtful; see the notes after them.", "structure": {"cell": {"a": 7.902, "c": 4.67}, "sites": [["Na", "3f", 0.2417, 0, 0], ["Ba", "3g", 0.5859, 0, 0.5], ["P", "1b", 0, 0, 0.5], ["P", "2c", "1/3", "2/3", 0]], "relaxed_in": "r²SCAN+rVV10", "starting_structure": "a measured one from the Crystallography Open Database"}, "values": {"refractive_index_at_long_wavelengths": 2.7, "electronic_permittivity": 7.28, "refractive_index_at_589_nm": 3.25, "refractive_index_at_589_nm_by_polarisation": {"across c": 3.29, "along c": 3.18}, "birefringence_at_long_wavelengths": 0.001, "birefringence_at_589_nm": 0.108, "abbe_number": null, "onset_of_direct_absorption_at_1_per_μm_eV": 1.67, "onset_above_band_gap_eV": 0.12, "onset_of_direct_absorption_at_10_per_μm_eV": 2.44, "direct_absorption_at_589_nm_per_μm": 4.5, "efficiency_of_an_ideal_solar_cell_0.5_μm_thick_by_direct_absorption_percent": 26.6}, "ground_state": {"method": "r²SCAN+rVV10", "program": "dft", "energy_above_hull_meV_per_atom": 0, "magnetic_order": "none"}, "notes_on_the_results": {"notes": ["Every transition is moved up by 0.34 eV, which makes the least direct gap 1.55 eV, as in HSE06. That is also its band gap.", "The transition across r²SCAN+rVV10's least direct gap, at Γ, is weak: its Kane energy 2|p|²/m is 0.84 eV, as a mean over polarisations (0.00 across c and 2.5 along c). The first transition at that point whose mean Kane energy is 1 eV or more lies 0.41 eV higher.", "Some polarisation reaches 1 per μm at 1.58 eV, and at 1.99 eV all of them do, a spread of 0.41 eV. By axis, it is first reached at 1.99 eV across c and 1.58 eV along c.", "Up to 9 eV, the mean ε₂, smoothed, has a peak of 14 at 3.6 eV.", "Light of 589 nm lies above the direct gap, so the index there is the real part of a complex one, which we haven't tested and which can change fast with the wavelength. The mean index rises by 0.2839 from 656 to 486 nm, for an Abbe number of 7.9, which doesn't count, since the crystal absorbs at or near those wavelengths.", "Sunlight (AM1.5G) offers 27.1 mA/cm² above the band gap of 1.55 eV, of which a film 500 nm thick on a mirror, with no reflection at its front, absorbs 23.1. With only the radiative loss of a perfect absorber with that gap, a film's efficiency would be 26.6%."]}, "run_times": {"this_property": ["HSE06 single point with band energies (9 atoms, 96 k-points, bands at 2 k-points): 21 s on 16 vCPUs (AMD EPYC).", "r²SCAN+rVV10 single point with independent-particle optics, 2 runs (9 atoms, 96 k-points): 18 s (1 k-point for the optics, 30 empty bands) and 4.3 min (61 empty bands) on 4 vCPUs (AMD EPYC).", "Together these used 24 vCPU-minutes."]}}